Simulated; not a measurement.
{"formula": "Ba2Cu2Cd2S5", "space_group": "C2/m", "property": "point defect", "of": {"defect": "F on S's site", "site": ["S", "2a", 0, 0, 0]}, "method": {"name": "r²SCAN supercell at one k-point, searched from several starting structures in PBEsol, corrected for its size, and set against HSE06's band edges", "program": "VASP 6.6.1, with our DFT code for the band edges and the permittivity, and pydefect 0.10.1 for the correction"}, "notes": ["Only the nearest neighbours are listed, so longer bonds may be left out.", "The remaining notes are on the crystal's structure and ground state.", "r²SCAN puts Cu's and Ag's filled d levels too high, so such a compound's gap is typically 0.6 to 1.1 eV too narrow, and can close."], "caution": "Some of these results are doubtful; see the notes after them.", "values": {"stable_charges": null, "transition_levels": null, "formation_energy_with_fermi_level_at_valence_band_top_eV": null, "formation_energy_with_fermi_level_in_mid_gap_eV": null}, "structure": {"cell": {"a": 14.717, "b": 4.102, "c": 9.204, "beta": 113.58}, "sites": [["Ba", "4i", 0.3298, 0, 0.8038], ["Cu", "4i", 0.3759, 0, 0.4533], ["Cd", "4i", 0.0503, 0, 0.7572], ["S", "2a", 0, 0, 0], ["S", "4i", 0.1285, 0, 0.4409], ["S", "4i", 0.3369, 0, 0.1852]], "relaxed_in": "r²SCAN", "starting_structure": "a calculated one from the Open Quantum Materials Database"}, "ground_state": {"method": "r²SCAN", "program": "our DFT code", "energy_above_hull_meV_per_atom": 9, "magnetic_order": "none"}, "notes_on_the_results": {"notes": ["Charges from +1 to −1 were calculated, in a supercell of 55 atoms whose images lie 10.1 Å apart. There, at one mean-value k-point, away from Γ, VASP relaxed 15 defect structures with PBEsol, and then, with r²SCAN, the best at each charge that the defect held. A relaxation stops, often at its first step in the second functional, once it is predicted to gain under 4 meV more in the first or 8 meV in the second, and that gain is counted. One that runs out of steps may have up to 50 meV left. The size correction (after Kumagai and Oba) uses a static permittivity of 11.6 to 19.9 by axis. Of three sites it is on the one that is lowest at a charge of +1, by 0.72 and 0.90 eV in PBEsol. Its other charges were started only there, and on another site its levels may differ.", "The band edges are HSE06's, by our DFT code, 2.2 eV apart. Aligned by the mean electrostatic potential, HSE06's valence-band top lies 0.61 eV below r²SCAN's, and its conduction-band bottom 0.08 eV above r²SCAN's, whose gap is 1.50 eV with the supercell's settings. Unless it is said below, a deep level stays put while those edges move, so its depth changes by that edge's shift.", "The defect's levels aren't settled, since at a charge of −1 the whole cell rearranged. Started from the same rearrangement, the perfect supercell gains nothing that matters in PBEsol, so the rearrangement is the defect's own, and reaches too far for this cell.", "The study goes on without counting those runs of the defect, so none of the numbers below is settled. As the Fermi level rises through the gap, the defect's charge goes from +1 to −1. (+1/−1) isn't settled: at a charge of 0, the search for a trapped electron found only one that has at most a quarter of its orbital on any one atom, and whose depth this method can't give. Whatever that state's energy, the charges +1 and −1 cross 1.81 eV above the valence-band top and 0.38 eV below the conduction-band bottom, so the donor level is at least that deep. The charge of −1 may not be stable at all, since the state at a charge of 0 may lie lower.", "At a charge of +1, it has 1 Cd at 2.43 Å and 2 Ba at 2.73 Å, where S had 2 Cd at 2.62 Å and 4 Ba at 3.18 Å (of which 2 Ba are now 3.70 Å away and 1 Cd is now 3.58 Å away), and lies 0.6 Å off the site. At a charge of −1, it has 1 Cd at 2.29 Å and 2 Ba at 2.53 Å, where S had 2 Cd at 2.62 Å and 4 Ba at 3.18 Å (of which 2 Ba are now 4.33 to 4.36 Å away and 1 Cd is now 2.98 Å away), and lies 1.5 Å off the site, and one Cd atom has moved 1.0 Å towards the defect's site.", "Formation energy, not settled: 1.45 eV with the Fermi level in mid-gap (0.35 eV at the valence-band top and 1.78 eV at the conduction-band bottom), under the conditions of growth that favour the defect most, with chemical potentials, counted from the elements at 0 K, of −4.20 eV for F and −0.72 eV for S, in equilibrium with elemental Cu, solid CdS from the Materials Project, solid Ba₂CdS₃ from the Materials Project, solid BaCu₃S₃ from Alexandria and solid BaCuSF from the Materials Project. These energies put the crystal 9 meV per atom above its competing phases of other formulas, which is within the functional's error, so it is taken as level with them, which narrows the chemical potentials' range or fixes them.", "At a charge of −1 at least one starting structure didn't settle, or rearranged the whole cell, and is left out.", "These further numbers aren't settled. Another state at a charge of −1 isn't counted, since the whole cell rearranged. A state at a charge of 0 isn't counted, since a carrier might trap itself more deeply. If they are counted, then by r²SCAN's own states, at +1, 0 and −1, (+1/−1) lies 0.47 eV below the conduction-band bottom, and the metastable (+1/0) lies 0.26 eV below the conduction-band bottom. At a charge of 0 the search for a trapped electron found one that is bound by 0.23 eV, but only 16% of it lies on its leading atom. The distortion that traps the electron costs 1.03 eV, so that its light would peak at 0.92 eV."], "on_the_method": {"known_error": "Twenty donors' levels were 0.15 eV from measured ones on average, but the seven deeper than 0.1 eV were 0.4 off and the worst 1.4; formation energies were 0.5 eV off for Schottky and Frenkel pairs, nearly all in halides, and a like calculation of neutral oxygen vacancies was 0.8 eV off."}}, "run_times": {"this_property": ["Our DFT code, r²SCAN single point (11 atoms, 36 k-points): 12 s on 4 vCPUs (Intel Xeon).", "Our DFT code, HSE06 single point with band energies (11 atoms, 60 k-points, bands at 5 k-points): 3.1 min on 16 vCPUs (Intel Xeon).", "Our DFT code, r²SCAN single point with band energies (11 atoms, 108 k-points, bands at 4 k-points): 21 s on 4 vCPUs (Intel Xeon).", "Our DFT code, r²SCAN DFPT Γ-point phonons, permittivity and Born charges with their ground state (11 atoms, 108 k-points, further k-points of its own for the field's response): 80 s on 16 vCPUs (AMD EPYC).", "pydefect, finite-size charge corrections, 22 runs: 2 to 4 s each on 4 vCPUs, summing to 55 s.", "Its runs, timed or not, include those on the perfect crystal, and any on an element, but not those behind its hull of competing phases."]}}